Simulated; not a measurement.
{"formula": "LiFe3Cl8", "space_group": "C2/m", "property": "magnetic ordering temperature, exchange couplings and magnons", "method": {"name": "r²SCAN+U+rVV10 (U = 2.5 eV on Fe) fit to collinear orders' energies, with a classical Monte Carlo", "program": "The DFT code and UppASD 6.0.2", "known_error": "On oxides and fluorides with a U it was mostly too low, and came within a quarter of the measured ordering temperature for 7 of 9 in our first test but only 1 of 11 in a second, where it gave 0.1 to 2 times the measured one, and it was far too high for a ferromagnetic iodide."}, "notes": ["These values belong to the calculated collinear order, which may well not be the real one, and another order would have others.", "The couplings are from the energies of collinear orders, with the relaxed crystal held. 25 runs were made, in cells of up to 24 atoms. The k-meshes have 24 to 48 points.", "The model leaves out anisotropy, which can hold a collinear order against a small gain.", "The Curie–Weiss temperature is much rougher than an ordering temperature, and can have the wrong sign where couplings compete.", "A coupling's neighbours are the number of such pairs that an atom of its first site has, on average.", "With a U the couplings and magnons may still be too strong. Classical spins order too low, which can hide that in the temperature.", "An element's sites are numbered as they come in the structure.", "The remaining notes are on the crystal's structure and ground state.", "In our tests on five chlorides and bromides, the gap in r²SCAN with a U was up to 1.5 eV too narrow.", "r²SCAN+U+rVV10 can choose the wrong magnetic order, or give one to a crystal that really has none."], "caution": "Some of these results are doubtful; see the notes after them.", "values": {"neel_temperature_K": null, "mean_field_temperature_K": null, "curie_weiss_temperature_K": 23, "model_keeps_the_order": false, "magnon_bandwidth_meV": null, "mean_spins_with_what_they_induce_μB": {"Fe1": 5.0, "Fe2": 4.0}, "chief_couplings": [{"pair": "Fe2–Fe2", "distance_Å": 3.56, "neighbours": 2, "spins": "parallel", "J_meV": -0.28}, {"pair": "Fe2–Fe2", "distance_Å": 7.08, "neighbours": 2, "spins": "opposed", "J_meV": -0.11}, {"pair": "Fe2–Fe2", "distance_Å": 7.12, "neighbours": 2, "spins": "parallel", "J_meV": -0.26}, {"pair": "Fe2–Fe2", "distance_Å": 7.12, "neighbours": 2, "spins": "opposed", "J_meV": -0.16}, {"pair": "Fe2–Fe2", "distance_Å": 7.15, "neighbours": 2, "spins": "parallel", "J_meV": -0.42}, {"pair": "Fe2–Fe2", "distance_Å": 7.15, "neighbours": 2, "spins": "parallel", "J_meV": -0.14}, {"pair": "Fe1–Fe2", "distance_Å": 3.58, "neighbours": 4, "spins": "parallel", "J_meV": 4.29}, {"pair": "Fe1–Fe2", "distance_Å": 6.13, "neighbours": 4, "spins": "opposed", "J_meV": -0.06}, {"pair": "Fe1–Fe2", "distance_Å": 6.18, "neighbours": 4, "spins": "parallel", "J_meV": -0.11}, {"pair": "Fe1–Fe1", "distance_Å": 7.08, "neighbours": 2, "spins": "opposed", "J_meV": -0.88}, {"pair": "Fe1–Fe1", "distance_Å": 7.12, "neighbours": 2, "spins": "parallel", "J_meV": -0.88}, {"pair": "Fe1–Fe1", "distance_Å": 7.12, "neighbours": 4, "spins": "opposed", "J_meV": -0.67}, {"pair": "Fe1–Fe1", "distance_Å": 7.15, "neighbours": 4, "spins": "parallel", "J_meV": -0.7}]}, "structure": {"cell": {"a": 12.4, "b": 7.126, "c": 7.084, "beta": 125.23}, "sites": [["Li", "2a", 0, 0, 0], ["Fe", "2b", 0, 0.5, 0], ["Fe", "4e", 0.25, 0.25, 0], ["Cl", "4i", 0.2472, 0, 0.2287], ["Cl", "4i", 0.2594, 0, 0.756], ["Cl", "8j", 0.0038, 0.2618, 0.7658]], "relaxed_in": "r²SCAN+U+rVV10 (U = 2.5 eV on Fe)", "starting_structure": "a guess, made by putting other elements into another crystal's structure, and relaxing or resizing it with learned potentials"}, "ground_state": {"method": "r²SCAN+U+rVV10", "program": "dft", "energy_above_hull_meV_per_atom": 0, "magnetic_order": "antiferromagnetic"}, "notes_on_the_results": {"notes": ["They are fitted to E = −Σ J e·e over pairs of unit vectors, so a positive J favours parallel spins. There are 16 couplings, out to 7.2 Å, which take in those of longer bonds. Of the couplings, 3 are too small to tell from none, and taken as none. The fit misses the energies by 0.04 meV per spin, where those energies span 13 meV per spin.", "All of one atom's couplings add up to: Fe1 +16.9, Fe2 +6.82 meV. In such a sum each counts as positive where it favours this order. In the model, parallel spins lie 2.0 meV per spin above this order, with the structure held.", "Cooled in UppASD, the model ends in a spiral or canted state, 0.31 meV per spin below this order. That gain is 5.7% of the cooled state's energy. In that state the Fe1–Fe2 pairs at 3.58 Å that are parallel in this order have a mean cosine of +0.87, and the Fe1–Fe1 pairs at 7.12 Å that are parallel in this order have a mean cosine of −0.50.", "In a classical Monte Carlo (UppASD) the cooled state orders at 19 K, against 46 K in mean field. Since that state isn't the collinear order that was calculated, neither of its temperatures is given as a value.", "With the same couplings, quantum spins that all had one S would have mean-field and Curie–Weiss temperatures (S + 1)/S times as large as these classical ones. But the model's moments differ in size, and if the real spins do too, no such factor holds."]}, "run_times": {"this_property": ["r²SCAN+U+rVV10 single point, 23 runs (spin-polarised): from 7 s to 64 s (both of those: 24 atoms, 24 k-points) on 16 vCPUs (Intel Xeon), summing to 11 min.", "r²SCAN+U+rVV10 single point, 2 runs (12 atoms, 48 k-points, spin-polarised): 24 to 36 s each on 4 vCPUs (Intel Xeon).", "UppASD, classical Heisenberg Monte Carlo temperature scan with the model's ground state (6 spins and 60 couplings per cell, supercells of some thousands of spins): 25 s on 16 vCPUs (AMD EPYC).", "Together these used 3.0 vCPU-hours."]}}